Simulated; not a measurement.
{"formula": "FeNbSe2", "space_group": "P2_1/c", "property": "altermagnetism and spin splitting", "method": {"name": "r²SCAN+rVV10", "program": "dft", "known_error": "Its classing of a given order agreed with a second analysis for all 137 antiferromagnets in our tests, so it is as sure as the calculated order and structure."}, "notes": ["These values belong to the calculated collinear order, which may well not be the real one, and another order would have others.", "The remaining notes are on the crystal's structure and ground state.", "r²SCAN+rVV10 can give a metal moments that are too large, or that the real one lacks, and can choose the wrong order.", "r²SCAN puts the magnetic metals Cr, Fe and Co too low in energy beside many of their compounds, so this crystal's energy above the hull may be too high."], "caution": "The crystal's structure or ground state is in some doubt; see the notes after the results.", "values": {"is_altermagnet": false, "largest_spin_moment_within_a_sphere_μB": 2.54, "best_other_order_less_best_altermagnet_meV_per_magnetic_atom": -116}, "structure": {"cell": {"a": 7.555, "b": 6.139, "c": 7.927, "beta": 118.05}, "sites": [["Fe", "4e", 0.1239, 0.1375, 0.0667], ["Nb", "4e", 0.0298, 0.533, 0.8295], ["Se", "4e", 0.2226, 0.7511, 0.6498], ["Se", "4e", 0.3089, 0.2368, 0.8975]], "relaxed_in": "r²SCAN+rVV10", "starting_structure": "a calculated one from the Alexandria database"}, "ground_state": {"method": "r²SCAN+rVV10", "program": "dft", "energy_above_hull_meV_per_atom": 152, "magnetic_order": "antiferromagnetic", "kind_of_order_is_decided_in_this_method": false}, "notes_on_the_results": {"notes": ["In the calculated order, spins are parallel out to 5.41 Å, and opposed in all of the Fe–Fe pairs at 5.88 Å and in none at 6.14 Å. The real crystal's pattern can be another.", "It isn't an altermagnet, since a translation takes one spin's atoms to the other's, which makes the two spins' bands the same at every k-point. Of the orders that were searched, the best altermagnet lies 116 meV per Fe higher. That compares the best order of each sort on the structure and k-points of the search's rougher runs, and so leaves out what each gains by relaxing.", "The remaining notes are on the crystal's structure and ground state.", "The magnetic order is undecided, since the lowest states are too close to rank with confidence.", "The ground state's bands, in r²SCAN+rVV10, touch or overlap only slightly, and that functional can close a real gap."]}}